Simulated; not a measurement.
{"formula": "NiInZrS3", "space_group": "P2_1/m", "property": "relaxed structure and formation energy", "method": {"name": "r²SCAN", "program": "dft", "known_error": "On magnetic metals in our tests, it missed measured formation enthalpies by 0.08 eV per atom and volumes by 2% on average. Its competing phases and elements may have used any of our builds. Put on one zero, their energies agreed within 0.13 meV per atom in nine of ten, but about one magnetic run in fifty ended in another state."}, "notes": ["A learned potential took the relaxation's first steps, and DFT finished it. No distortion of lower symmetry was looked for, except any that an order of spins or orbitals brings, so the crystal may be unstable against one.", "The hull is built from a list of measured and predicted phases of these elements, in the same method. Most of those were relaxed by a learned potential and then loosely by DFT, which in a few left the potential's cell as it was.", "In our tests the cohesive energies of 22 transition metals missed by 0.4 eV per atom on average, and a compound carries its elements' errors in proportion.", "The states at the Fermi level are averaged over about 0.1 eV.", "A label such as S1 counts that element's sites, in the structure's order.", "Our list of phases has no other structure of this formula, so none was compared.", "Without a U, r²SCAN can turn an insulating sulfide or selenide with moments into a metal, as r²SCAN did GaV₄S₈ in our tests, though most such metals had no gap in HSE06 either.", "r²SCAN can give a metal moments that are too large, or that the real one lacks, and can choose the wrong order."], "caution": "Some of these results are doubtful; see the notes after them.", "values": {"formation_energy_eV_per_atom": -1.081, "energy_above_hull_meV_per_atom": 85, "cohesive_energy_eV_per_atom": 4.68, "band_gap_eV": 0.0, "states_at_fermi_level_per_eV_per_atom": 0.32, "unenhanced_sommerfeld_coefficient_mJ_per_K2_per_mol_of_atoms": 0.76, "density_g_per_cm3": 4.66, "volume_Å3_per_atom": 21.45, "magnetic_order": "antiferromagnetic", "kind_of_order_is_decided_in_this_method": false, "net_moment_μB_per_formula_unit": 0.0, "dimensions_of_bonding": 3, "is_polar": false, "nearest_neighbours_Å": {"Ni–S": 2.25, "Zr–S": 2.52, "In–S": 3.07}, "neighbours": {"Ni": "4 S (2 at 2.25, 1 at 2.28 and 1 at 2.30 Å), 2 Ni at 2.54 Å and 2 Zr at 2.94 Å [NiS₄ tetrahedron, angles 101 to 112°]", "In": "7 S at 3.07 to 3.25 Å, 2 In at 3.67 Å and 1 Ni at 3.67 Å", "Zr": "6 S at 2.52 to 2.67 Å, 2 Ni at 2.94 Å and 2 Zr at 3.67 Å [ZrS₆ octahedron, angles 84 to 95°]", "S1": "1 Ni at 2.30 Å, 2 Zr at 2.55 Å and 3 In (1 at 3.07 and 2 at 3.25 Å)", "S2": "3 Zr (2 at 2.62 and 1 at 2.67 Å) and 2 In at 3.09 Å", "S3": "3 Ni (2 at 2.25 and 1 at 2.28 Å), 1 Zr at 2.52 Å and 2 In at 3.18 Å"}, "lowest_mixture_of_other_formulas": [{"formula": "NiZr2S4", "space_group": "Cm", "share_of_atoms": 0.583, "formation_energy_eV_per_atom": -1.567, "structure_is_from": "the Materials Project"}, {"formula": "InS", "space_group": "P6_3/mmc", "share_of_atoms": 0.222, "formation_energy_eV_per_atom": -0.707, "structure_is_by_analogy": true}, {"formula": "Ni3In2S2", "space_group": "R-3m", "share_of_atoms": 0.194, "formation_energy_eV_per_atom": -0.488, "structure_is_from": "the Materials Project"}], "energy_above_that_mixture_meV_per_atom": 85}, "structure": {"cell": {"a": 8.573, "b": 3.667, "c": 8.774, "beta": 111.05}, "sites": [["Ni", "2e", 0.0861, 0.25, 0.0924], ["In", "2e", 0.2162, 0.25, 0.7364], ["Zr", "2e", 0.6874, 0.25, 0.6661], ["S", "2e", 0.1185, 0.25, 0.364], ["S", "2e", 0.5335, 0.25, 0.3427], ["S", "2e", 0.8012, 0.25, 0.9741]], "relaxed_in": "r²SCAN", "before_relaxation": {"source": "a calculated one from the Alexandria database", "space_group": "P2_1/m", "cell": {"a": 8.611, "b": 3.673, "c": 8.867, "beta": 111.53}, "sites": [["Ni", "2e", 0.0888, 0.25, 0.0943], ["In", "2e", 0.2138, 0.25, 0.7334], ["Zr", "2e", 0.6873, 0.25, 0.6649], ["S", "2e", 0.1176, 0.25, 0.3645], ["S", "2e", 0.5338, 0.25, 0.3425], ["S", "2e", 0.8039, 0.25, 0.9753]]}}, "notes_on_the_results": {"notes": ["Through its 4 S, Ni shares edges with 2 Ni, 3 In and 2 Zr, and corners with 2 Ni (Ni–S–Ni 109°), 3 In and 1 Zr. Through its 7 S, In shares faces with 2 In, edges with 3 Ni, 2 In and 4 Zr, and corners with 3 Ni and 6 Zr. Through its 6 S, Zr shares edges with 2 Ni, 4 In and 4 Zr, and corners with 1 Ni and 6 In.", "The formation energy is relative to ferromagnetic fcc Ni, tetragonal In, ω-Zr (lower in r²SCAN than its usual form) and orthorhombic S₈.", "The InS in the mixture lies 5 meV per atom below a measured form, which is in space group Pnnm (COD 1540925).", "The magnetic order is undecided, since the lowest states are too close to rank with confidence."]}, "run_times": {"relaxation_and_ground_state": ["The learned potential PET-OMat, first guess at the structure, which DFT may not use (12 atoms): 12 s on 4 vCPUs (AMD EPYC).", "r²SCAN single point, 2 runs (12 atoms): 10 s (120 k-points, light settings) and 20 s (40 k-points, spin-polarised) on 4 vCPUs (Intel Xeon).", "r²SCAN single point, 11 runs (spin-polarised, light settings): from 10 s (12 atoms, 128 k-points) to 57 s (24 atoms, 64 k-points) on 16 vCPUs, summing to 3.6 min.", "r²SCAN relaxation, 4 runs (spin-polarised): from 58 s (12 atoms, 350 k-points, 5 steps) to 2.1 min (12 atoms, 150 k-points, 20 steps) on 16 vCPUs (Intel Xeon), summing to 5.7 min.", "r²SCAN single point, 2 runs (24 atoms, 70 k-points, spin-polarised, light settings): 64 to 74 s each on 16 vCPUs (Intel Xeon).", "r²SCAN single point with band energies (24 atoms, 168 k-points, bands at 148 k-points, spin-polarised): 2.1 min on 16 vCPUs (Intel Xeon).", "Together these used 3.7 vCPU-hours."]}}